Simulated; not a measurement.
{"formula": "RbLiHfS3", "space_group": "Cmcm", "property": "point defect", "of": {"defect": "Co on Hf's site"}, "method": {"name": "HSE06 supercell at one k-point, with the atoms held where r²SCAN left them after a search in PBEsol, and corrected for its size", "program": "VASP 6.6.1, with our DFT code for the band gap and the permittivities, and pydefect 0.10.1 for the correction", "known_error": "Twelve levels of V to Ni in five semiconductors, none an oxide or halide, lay 0.2 eV too near the valence band on average and up to 0.75."}, "notes": ["Charges from +3 to −3 were calculated, in a supercell of 60 atoms whose images lie 10.0 Å apart. There, at one mean-value k-point, away from Γ, VASP relaxed 42 defect structures with PBEsol, and then, with r²SCAN, the best at each charge that the defect held. A relaxation stops, often at its first step in the second functional, once it is predicted to gain under 4 meV more in the first or 8 meV in the second, and that gain is counted. One that runs out of steps may have up to 50 meV left. The size correction (after Kumagai and Oba) uses a static permittivity of 7 to 42 by axis.", "Only the nearest neighbours are listed, so longer bonds may be left out.", "The remaining notes are on the crystal's structure and ground state.", "The gap in r²SCAN is typically 20 to 30% too narrow, by our tests."], "caution": "Some of these results are doubtful; see the notes after them.", "structure": {"cell": {"a": 3.789, "b": 14.504, "c": 9.967}, "sites": [["Rb", "4c", 0, 0.2624, 0.25], ["Li", "4c", 0, 0.5432, 0.25], ["Hf", "4a", 0, 0, 0], ["S", "4c", 0, 0.9517, 0.25], ["S", "8f", 0, 0.3837, 0.5433]], "relaxed_in": "r²SCAN", "starting_structure": "a calculated one, made by putting other elements into a structure from the Materials Project or the Crystallography Open Database and relaxing it with the learned potential PET-OMat"}, "values": {"host_band_gap_eV": 2.51, "stable_charges": [1, -1, -2], "transition_levels": [{"charges": "+1/-1", "above_valence_band_eV": 0.71, "below_conduction_band_eV": 1.8}, {"charges": "-1/-2", "above_valence_band_eV": 0.87, "below_conduction_band_eV": 1.64}]}, "ground_state": {"method": "r²SCAN", "program": "our DFT code", "energy_above_hull_meV_per_atom": 6, "magnetic_order": "none"}, "notes_on_the_results": {"notes": ["VASP then ran HSE06 on seven of the defect's structures and on the perfect cell, with the atoms held. Those are the states that were stable in r²SCAN or might become so, with any other spin that lay lowest in PBEsol but that neither of the two could hold, and the hybrid hasn't tested any other charge. The valence-band top is the perfect cell's highest level, moved by r²SCAN's step from its k-point to the true top, and the gap of 2.5 eV is HSE06's by our DFT code. These values leave out spin–orbit coupling, which narrows the ground state's gap by 0.02 eV.", "As the Fermi level rises through the gap, the defect's charge goes from +1 to −1, then −2. (+1/−1) lies 0.71 eV above the valence-band top and 1.80 eV below the conduction-band bottom. It takes more than one electron at once (negative U), and there the charge 0 lies 0.47 eV higher. (−1/−2) lies 0.87 eV above the valence-band top and 1.64 eV below the conduction-band bottom.", "Counting from the valence-band top, the study from r²SCAN's energies, in the same gap, has (+2/+1) at 0.38 eV; (+1/0) at 0.60 eV; (0/−1) at 0.72 eV; (−1/−2) at 1.24 eV; (−2/−3) at 2.42 eV.", "At a charge of −1, with two unpaired electrons and 84% of the atoms' spin on one Co, it has 6 S at 2.40 to 2.74 Å, where Hf had 6 S at 2.58 Å. At a charge of −2, with three unpaired electrons and 92% of the atoms' spin on one Co, it has 5 S at 2.43 to 2.62 Å, where Hf had 6 S at 2.58 Å (of which 1 S is now 3.01 Å away). At a charge of +1, with two unpaired electrons and 85% of the atoms' spin on one Co, it has 5 S at 2.25 to 2.36 Å and 1 Li at 2.69 Å, where Hf had 6 S at 2.58 Å (of which 1 S is now 3.36 Å away), and lies 0.6 Å off the site, and 2 S atoms have moved 0.7 to 0.8 Å towards the defect's site, and two S have formed a bond of 2.10 Å.", "At a charge of −3 at least one starting structure didn't settle, or rearranged the whole cell, and is left out. Where Co has a partly filled d or f shell, its levels are less sure, since its structures and spins come from semilocal functionals, and a hybrid too can misplace such a shell.", "In r²SCAN another spin lay about as low at a charge of +2. The hybrid may not have been run with that spin, so such a charge may be more stable than it seems here.", "HSE06 often makes so wide a gap too narrow, by a few tenths of an eV or, in the widest, by over 2 eV, so levels may lie further from one edge or both than is given, and one just inside the true gap may be missed.", "Another form of this crystal is 2 meV per atom lower, so this one may be unstable to a distortion that this supercell can't hold."]}, "run_times": {"this_property": ["Our DFT code, r²SCAN single point (12 atoms, 48 k-points): 9 s on 4 vCPUs (AMD EPYC).", "Our DFT code, HSE06 single point with band energies (12 atoms, 48 k-points, bands at 3 k-points): 77 s on 16 vCPUs (AMD EPYC).", "Our DFT code, r²SCAN single point with band energies (12 atoms, 80 k-points, bands at 4 k-points): 11 s on 4 vCPUs (AMD EPYC).", "Our DFT code, r²SCAN DFPT Γ-point phonons, permittivity and Born charges with their ground state (12 atoms, 81 k-points, 375-point k-mesh for the density and further k-points of its own for the field's response): 87 s on 16 vCPUs (AMD EPYC).", "pydefect, finite-size charge corrections, 55 runs: 2 to 5 s each on 4 vCPUs, summing to 2.4 min.", "Its runs, timed or not, include those on the perfect crystal, and the semilocal search for the defect's structures."]}}